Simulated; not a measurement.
{"formula": "ZrSi2", "space_group": "Cmcm", "property": "dilute substitutional solute", "of": {"solute": "W"}, "method": {"name": "r²SCAN supercell, relaxed in a fixed cell and corrected for its strain", "program": "dft", "known_error": "In pure non-magnetic metals, plain r²SCAN missed 22 measured heats of solution by 0.13 eV on average and up to 0.5, 32 changes of volume by 0.6 Å³ and up to 3.8, with transition metals' the worst, and 18 bindings with a vacancy by 0.07 eV and up to 0.2, and all three heats at saturation were 0.3 to 0.7 eV too high; no compound was checked."}, "notes": ["One atom of W took the place of one of Zr or Si in a supercell of 54 atoms that repeats every 9.3 Å, and the atoms were relaxed in the fixed cell. Each of three unlike sites was calculated.", "No site between the atoms was calculated. Each relaxation kept its starting symmetry, so a lower form with less would have been missed. Zero-point motion and the entropy of vibrations are left out.", "An element's sites are numbered in the order in which the structure lists them."], "values": {"replaces": "Zr", "heat_of_solution_from_its_element_eV": 0.95, "chemical_potential_of_the_replaced_atom_for_that_heat_from_its_element_eV": -1.97, "heat_of_solution_at_saturation_eV": 1.88, "change_of_volume_Å3_per_solute_atom": -8.3}, "structure": {"cell": {"a": 3.687, "b": 14.87, "c": 3.666}, "sites": [["Zr", "4c", 0, 0.1059, 0.25], ["Si", "4c", 0, 0.4483, 0.25], ["Si", "4c", 0, 0.7497, 0.25]], "relaxed_in": "r²SCAN", "starting_structure": "a measured one from the Crystallography Open Database"}, "ground_state": {"method": "r²SCAN", "program": "dft", "energy_above_hull_meV_per_atom": 0, "magnetic_order": "none"}, "notes_on_the_results": {"notes": ["Its heat of solution on Zr is 0.95 eV, counted from bcc W (space group Im-3m). That is for the growth of the host that favours the solute most, with a chemical potential, counted from the element at 0 K, of −1.97 eV for Zr, in equilibrium with elemental Si. It would be 2.30 eV on Si1 and 3.27 eV on Si2, in the growth that favours each. At saturation the heat on Zr is 1.88 eV, with chemical potentials, counted from the elements at 0 K, of −0.91 eV for W and −1.95 eV for Zr, in equilibrium with solid WSi₂ from the Materials Project. The higher that is, the less dissolves.", "Relaxing moves the nearest atoms: 10 Si by 0.05 Å inwards on average. By the cell's stress and the host's bulk modulus, each atom of W would shrink the crystal by 8.3 Å³, or 50% of a mean atom's volume. For the fixed cell's strain, 0.02 eV has been taken off its energy there. The W has next to no moment."]}, "run_times": {"this_property": ["Choice of a supercell: 2 s on 16 vCPUs (Intel Xeon).", "r²SCAN single point, 3 runs (6 atoms, 1,728 k-points): 17 to 21 s each on 4 vCPUs (AMD EPYC), summing to 55 s.", "r²SCAN single point, 6 runs (54 atoms): from 34 s (16 k-points, spin-polarised) to 1.9 min (192 k-points) on 16 vCPUs (AMD EPYC), summing to 6.7 min.", "r²SCAN relaxation in a fixed cell, 6 runs (54 atoms, 16 k-points): from 20 s (5 steps) to 37 s (6 steps) on 16 vCPUs (AMD EPYC), summing to 2.9 min.", "Together these used 2.6 vCPU-hours.", "Its runs, timed or not, include those on the perfect crystal, but not any shared ones behind its elements' energies and its competing phases."]}}